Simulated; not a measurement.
{"material": "amorphous SiO₂/largely crystalline HfO₂ with an oxide layer of 75% Pb and 25% Sc", "family": "dipole layers between amorphous silica and largely crystalline hafnia", "design": {"dopant": "Sc", "codopant": "Pb", "share": 75}, "added_cations_1e14_per_cm2": {"Pb": 5.44, "Sc": 1.81}, "method": "Learned potentials made this structure. NEP89 quenched the two films, and PET-MAD relaxed them, and then, with every mass set to 25 u, melted the middle of the stack at 5000 K, held it at 3200 K for 4.5 ps, cooled it to 1400 K in 9 ps and then to 100 K, and relaxed it. r²SCAN at 500 eV (PAW, Γ point, dipole correction) then relaxed it for up to 12 steps, towards 0.12 eV/Å. Atoms tagged 0 stayed where the potentials put them, and those tagged 2 moved as one body. The undoped stacks' and crystalline oxides' values were calculated beforehand in the DFT code, with the same PAW files. A threshold shift is the vacuum step of a blank, which is the same stack with a layer of HfO₂, less this stack's.", "check_against_measurements": "This method missed its check: for six elements, differences between mean shifts were 0.32 V off, where 0.25 was allowed and predicting no change gives 0.44. That supports a large change's direction, and not its size. The other quantities are unchecked. No measured shift was compared for Pb. Measured with Sc alone, in other stacks: −0.05 V for a whole film of its oxide, with fixed charge taken out (Adachi et al., ECS Transactions 11(4), 157, 2007).", "limits": "There is no silicon channel, gate metal or fixed charge, and the layer was put at the interface by hand. The potentials have no explicit long-range electrostatics. PET-MAD's energies favour large dipoles more than r²SCAN's do, so it probably exaggerates differences between layers. The slab's free faces can set its gap. The melt's height is fixed by an assumed volume for each oxide, which the added thickness mostly repeats.", "note": "This is one small glass. Its step scatters from glass to glass by 0.6 to 1.2 V, depending on the layer, so only the mean of many is a prediction. A state's shares are as the DFT code divides it among the atoms, and another division would give other shares.", "zero_of_the_shifts": "The blank only adds HfO₂ to HfO₂, which should shift nothing, yet its vacuum step lies 0.26 ± 0.05 V from that of the stack with no layer, for an unknown cause. So the zero of these shifts is unsure by about that much, and those from the blank were mostly more negative than the measured ones.", "threshold_shift_of_all_cells_V": {"mean": -0.781, "standard_error": 0.069, "cells": 127, "mean_from_the_stack_with_no_layer": -0.507}, "r2SCAN": {"vacuum_step_hafnia_less_silica_eV": -1.461, "slab_gap_eV": 3.527, "highest_filled_state_shares": {"O": 0.76, "Si": 0.01, "Hf": 0.01, "Pb": 0.2, "Sc": 0.02}, "lowest_empty_state_shares": {"O": 0.35, "Si": 0.02, "Hf": 0.04, "Pb": 0.59, "Sc": 0.0}, "threshold_shift_V": -0.241, "largest_force_left_eV_per_angstrom": 0.104, "dopants": {"Pb": {"effective_coordination_number": 3.06, "oxygen_bond_angstrom": 2.313, "share_of_its_oxygens_on_Si": 0.47, "share_of_its_oxygens_on_Hf": 0.47}, "Sc": {"effective_coordination_number": 4.68, "oxygen_bond_angstrom": 2.059, "share_of_its_oxygens_on_Si": 0.56, "share_of_its_oxygens_on_Hf": 0.33}}, "Si_O_Si_bridges": 44, "oxygens_on_one_Si": 9, "O_O_bonds": 0}, "structure_from_the_learned_potentials": {"cell_angstrom": [10.5, 10.5, 29.0], "elements": "O O O O O Si Si Si Si O Si Si O O O O O O O O Si Si O O Si Si O O O O Si O O Si Si O O Si O O Si Si Si Si O Si O O O O O O Si Si O O O Si O O O O O Si O O O O O Si O O Hf O Hf Hf Hf Hf O O O O O O O O O O O Hf O O O O O O O O O O O O O O Hf Hf Hf O O O O O Hf Hf Hf O O O O O Hf Hf Hf Hf Hf Hf O Hf O Hf Hf O O O O O Hf Hf O O Hf O O O Pb O Pb Sc Pb Pb Pb O O O O Pb O O O Sc O", "tags": "01101001111001001110010101100011110000111111101110000111000000000011100122111121112121122122212112121221121221212121121212212222112211112122211211111111111111111", "positions_angstrom": [[1.5, 6.109, 8.405], [0.929, 8.244, 12.246], [9.482, 9.585, 11.643], [9.453, 1.032, 5.078], [10.348, 7.716, 9.834], [4.208, 8.184, 6.083], [9.647, 2.476, 5.873], [8.049, 5.608, 11.947], [10.068, 8.044, 11.391], [4.731, 10.037, 10.869], [8.231, 4.582, 9.223], [3.072, 6.487, 8.272], [7.533, 4.379, 7.774], [8.766, 4.141, 12.255], [8.498, 3.562, 5.46], [2.8, 2.696, 7.397], [2.113, 1.478, 9.648], [0.133, 2.567, 11.143], [5.502, 7.434, 11.171], [9.347, 2.106, 7.436], [7.524, 4.675, 6.188], [9.057, 2.808, 11.352], [7.769, 8.031, 7.517], [2.532, 3.335, 11.495], [6.704, 9.218, 7.547], [0.014, 6.601, 8.678], [6.954, 5.934, 13.066], [3.265, 4.152, 5.313], [8.193, 6.123, 5.804], [9.105, 8.671, 5.277], [1.641, 2.019, 11.119], [4.421, 2.865, 13.272], [9.174, 0.343, 9.56], [4.147, 3.328, 11.761], [9.963, 10.041, 5.59], [0.976, 9.902, 5.07], [5.645, 8.907, 6.362], [2.952, 1.328, 8.262], [1.799, 0.83, 12.243], [0.656, 2.849, 16.476], [4.312, 6.271, 11.157], [5.842, 8.88, 10.511], [8.147, 0.136, 10.836], [0.864, 1.416, 15.673], [9.675, 5.268, 8.984], [2.338, 2.895, 5.841], [4.699, 2.206, 10.731], [3.516, 6.622, 9.82], [7.516, 5.508, 10.374], [3.351, 7.867, 7.436], [0.69, 3.065, 5.708], [9.98, 10.101, 7.212], [4.397, 5.188, 5.951], [5.203, 0.887, 10.003], [5.902, 8.862, 8.916], [3.682, 6.587, 12.612], [5.934, 4.643, 5.748], [2.359, 10.478, 5.685], [3.961, 5.355, 7.519], [3.424, 9.337, 5.263], [2.252, 0.192, 7.317], [2.692, 1.472, 5.09], [4.458, 0.77, 8.526], [8.807, 7.499, 6.41], [10.143, 7.243, 7.273], [4.354, 6.725, 5.336], [6.794, 0.855, 10.032], [8.41, 3.13, 9.897], [0.809, 0.056, 16.608], [9.003, 0.622, 7.993], [7.481, 0.161, 7.564], [9.187, 6.81, 11.997], [3.968, 4.996, 23.501], [5.118, 3.245, 23.926], [8.271, 8.479, 19.809], [5.458, 3.376, 18.737], [0.295, 6.661, 18.474], [0.292, 10.276, 18.634], [10.368, 3.255, 23.93], [1.618, 10.158, 20.269], [4.126, 3.314, 20.226], [4.074, 10.437, 19.484], [2.676, 3.253, 23.877], [1.355, 1.531, 18.628], [5.439, 4.996, 22.112], [9.308, 3.167, 19.956], [9.347, 6.744, 19.979], [5.438, 8.498, 22.11], [10.365, 10.254, 23.925], [5.772, 9.967, 18.252], [7.923, 10.252, 23.875], [7.965, 8.502, 21.918], [5.44, 1.5, 22.107], [4.306, 5.085, 18.247], [2.674, 10.25, 23.872], [9.336, 10.266, 20.078], [1.554, 3.387, 20.247], [2.718, 1.505, 21.917], [6.788, 4.986, 18.326], [2.716, 8.504, 21.913], [6.577, 1.64, 18.315], [5.116, 10.249, 23.922], [5.113, 6.747, 23.925], [2.677, 8.15, 14.782], [5.537, 6.701, 18.744], [1.304, 10.255, 22.399], [2.957, 1.619, 19.767], [7.967, 5.001, 21.92], [10.364, 6.751, 23.926], [6.93, 8.247, 18.294], [7.922, 6.755, 23.876], [4.436, 8.358, 18.135], [6.557, 3.249, 22.4], [8.105, 1.477, 19.771], [1.307, 3.255, 22.402], [9.297, 1.362, 18.054], [6.83, 6.705, 20.307], [7.968, 1.504, 21.919], [6.81, 10.18, 20.092], [7.926, 3.252, 23.877], [2.9, 5.053, 19.824], [3.966, 8.498, 23.498], [9.217, 8.502, 23.503], [8.225, 4.971, 19.789], [6.553, 6.748, 22.401], [9.22, 5.001, 23.504], [2.672, 6.754, 23.868], [3.972, 1.498, 23.501], [1.58, 6.75, 20.17], [0.269, 3.293, 18.518], [6.555, 10.25, 22.4], [0.188, 8.504, 22.113], [1.597, 4.942, 18.233], [6.83, 3.252, 20.294], [1.632, 8.529, 18.223], [0.312, 6.894, 16.443], [9.22, 1.504, 23.504], [3.001, 8.577, 19.725], [0.19, 1.507, 22.114], [2.717, 4.998, 21.915], [1.302, 6.752, 22.397], [9.578, 8.553, 18.138], [10.329, 1.186, 14.467], [0.188, 5.003, 22.111], [5.512, 7.457, 13.688], [10.286, 8.891, 14.687], [7.799, 1.473, 16.187], [1.348, 8.611, 16.053], [3.755, 0.729, 13.588], [1.627, 6.609, 13.617], [8.812, 7.782, 15.889], [8.446, 1.389, 11.91], [2.422, 1.57, 15.171], [4.772, 4.73, 11.21], [6.528, 10.237, 16.439], [2.939, 3.592, 16.202], [9.565, 4.986, 18.21], [7.234, 9.27, 11.226], [4.098, 6.807, 20.136], [0.207, 10.176, 13.167], [3.887, 2.334, 17.886]]}, "structure_after_r2SCAN": {"cell_angstrom": [10.5, 10.5, 29.0], "elements": "O O O O O Si Si Si Si O Si Si O O O O O O O O Si Si O O Si Si O O O O Si O O Si Si O O Si O O Si Si Si Si O Si O O O O O O Si Si O O O Si O O O O O Si O O O O O Si O O Hf O Hf Hf Hf Hf O O O O O O O O O O O Hf O O O O O O O O O O O O O O Hf Hf Hf O O O O O Hf Hf Hf O O O O O Hf Hf Hf Hf Hf Hf O Hf O Hf Hf O O O O O Hf Hf O O Hf O O O Pb O Pb Sc Pb Pb Pb O O O O Pb O O O Sc O", "tags": "01101001111001001110010101100011110000111111101110000111000000000011100122111121112121122122212112121221121221212121121212212222112211112122211211111111111111111", "positions_angstrom": [[1.5, 6.109, 8.405], [1.007, 8.298, 12.179], [9.536, 9.627, 11.649], [9.453, 1.032, 5.078], [10.326, 7.712, 9.834], [4.208, 8.184, 6.083], [9.647, 2.476, 5.873], [8.104, 5.64, 11.948], [10.109, 8.08, 11.392], [4.764, 10.071, 10.867], [8.261, 4.589, 9.216], [3.072, 6.487, 8.272], [7.533, 4.379, 7.774], [8.856, 4.183, 12.249], [8.498, 3.562, 5.46], [2.8, 2.696, 7.397], [2.127, 1.511, 9.641], [0.198, 2.555, 11.185], [5.536, 7.481, 11.174], [9.347, 2.106, 7.436], [7.524, 4.675, 6.188], [9.121, 2.839, 11.355], [7.769, 8.031, 7.517], [2.605, 3.424, 11.448], [6.704, 9.218, 7.547], [0.017, 6.605, 8.675], [6.975, 5.912, 13.045], [3.265, 4.152, 5.313], [8.193, 6.123, 5.804], [9.105, 8.671, 5.277], [1.732, 2.086, 11.11], [4.577, 3.011, 13.17], [9.194, 0.356, 9.56], [4.233, 3.419, 11.663], [9.963, 10.041, 5.59], [0.976, 9.902, 5.07], [5.645, 8.907, 6.362], [2.952, 1.328, 8.262], [1.983, 0.901, 12.214], [1.096, 3.065, 16.34], [4.38, 6.294, 11.1], [5.88, 8.922, 10.522], [8.183, 0.172, 10.848], [1.241, 1.622, 15.542], [9.704, 5.253, 8.953], [2.338, 2.895, 5.841], [4.714, 2.224, 10.686], [3.528, 6.681, 9.81], [7.582, 5.535, 10.374], [3.351, 7.867, 7.436], [0.69, 3.065, 5.708], [9.98, 10.101, 7.212], [4.397, 5.188, 5.951], [5.233, 0.904, 9.975], [5.932, 8.878, 8.931], [3.767, 6.476, 12.584], [5.934, 4.643, 5.748], [2.359, 10.478, 5.685], [3.961, 5.355, 7.519], [3.424, 9.337, 5.263], [2.252, 0.192, 7.317], [2.692, 1.472, 5.09], [4.458, 0.77, 8.526], [8.807, 7.499, 6.41], [10.143, 7.243, 7.273], [4.354, 6.725, 5.336], [6.823, 0.889, 10.04], [8.467, 3.146, 9.903], [1.249, 0.276, 16.489], [9.003, 0.622, 7.993], [7.481, 0.161, 7.564], [9.219, 6.868, 12.043], [4.501, 5.252, 23.362], [5.651, 3.501, 23.787], [8.773, 8.737, 19.677], [5.967, 3.628, 18.59], [0.803, 6.891, 18.359], [0.788, 10.525, 18.517], [10.901, 3.51, 23.791], [2.141, 10.406, 20.128], [4.647, 3.558, 20.076], [4.587, 10.684, 19.361], [3.209, 3.508, 23.738], [1.865, 1.775, 18.488], [5.971, 5.252, 21.973], [9.82, 3.415, 19.827], [9.861, 7.003, 19.843], [5.97, 8.754, 21.97], [10.897, 10.509, 23.786], [6.268, 10.226, 18.117], [8.455, 10.508, 23.736], [8.497, 8.758, 21.779], [5.972, 1.755, 21.968], [4.809, 5.336, 18.109], [3.206, 10.505, 23.733], [9.847, 10.525, 19.957], [2.075, 3.631, 20.104], [3.25, 1.76, 21.778], [7.297, 5.245, 18.185], [3.248, 8.759, 21.774], [7.074, 1.884, 18.196], [5.648, 10.504, 23.783], [5.646, 7.002, 23.786], [3.013, 8.286, 14.599], [6.036, 6.957, 18.612], [1.836, 10.51, 22.26], [3.469, 1.863, 19.622], [8.499, 5.256, 21.781], [10.897, 7.006, 23.787], [7.428, 8.508, 18.157], [8.454, 7.011, 23.736], [4.925, 8.609, 17.995], [7.089, 3.504, 22.261], [8.609, 1.734, 19.637], [1.839, 3.511, 22.262], [9.795, 1.614, 17.932], [7.349, 6.966, 20.164], [8.501, 1.76, 21.78], [7.324, 10.429, 19.956], [8.458, 3.508, 23.738], [3.413, 5.296, 19.676], [4.498, 8.753, 23.359], [9.749, 8.757, 23.364], [8.728, 5.225, 19.648], [7.085, 7.004, 22.262], [9.752, 5.256, 23.365], [3.204, 7.009, 23.729], [4.504, 1.754, 23.362], [2.104, 7.0, 20.032], [0.764, 3.532, 18.39], [7.087, 10.505, 22.261], [0.72, 8.759, 21.974], [2.1, 5.178, 18.094], [7.34, 3.521, 20.148], [2.128, 8.768, 18.087], [0.766, 7.114, 16.332], [9.752, 1.759, 23.365], [3.509, 8.825, 19.582], [0.722, 1.763, 21.975], [3.25, 5.254, 21.776], [1.834, 7.008, 22.258], [10.07, 8.81, 18.006], [10.621, 1.364, 14.409], [0.72, 5.258, 21.972], [5.537, 7.46, 13.676], [10.654, 9.095, 14.64], [8.303, 1.74, 16.043], [1.782, 8.832, 15.947], [4.05, 0.832, 13.426], [1.73, 6.726, 13.613], [9.204, 7.987, 15.864], [8.485, 1.43, 11.919], [2.782, 1.743, 15.007], [4.879, 4.766, 11.023], [7.016, 10.498, 16.307], [3.405, 3.743, 16.021], [10.064, 5.23, 18.087], [7.263, 9.321, 11.256], [4.616, 7.056, 20.005], [0.384, 10.303, 13.07], [4.401, 2.554, 17.738]]}, "run_times": ["melt and quench of 2 cells with the learned potential PET-MAD, 64 runs (161 atoms): 2,574 to 8,389 s each on 4 vCPUs (AMD EPYC, Intel Xeon).", "r²SCAN relaxation, 128 runs (161 atoms): 114 to 1,259 s each on 16 vCPUs (AMD EPYC, Intel Xeon).", "HSE06 single point, 4 runs (161 atoms): 429 to 962 s each on 16 vCPUs (AMD EPYC, Intel Xeon)."]}